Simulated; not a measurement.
{"material": "amorphous Y₀.₇Pr₀.₃O₁.₅ on monolayer MoS₂", "family": "amorphous insulators on monolayer channels", "design": {"channel": "MoS2", "host": "Y", "guest": "Pr", "share": 0.3, "nitrogen": 0}, "what": "one periodic stack of amorphous Y₀.₇Pr₀.₃O₁.₅ and monolayer MoS₂, with two interfaces", "formula": "Mo12Pr12Y28H8O64S24", "method": "A stack is periodic, with one perfect trigonal prismatic sheet of 12 formula units between the two faces of a film of the insulator. The film was melted and quenched alone by the learned potential PET-MAD, with every mass set to 25 u, and four hydrogens on each face, which extra anions balance (two H₂O in an oxide). Restraints kept it within 21 Å, the anions apart, and each hydrogen on an anion near its face. That potential, with D3's dispersion, laid the sheet on the film and set the stack's height. Then r²SCAN+rVV10 relaxed its atoms for up to about eight steps at Γ, and r²SCAN at one other k-point lined up the sheet and the film's middle by the potentials at their atoms. The insulator's edges are medians over 6 cells of the glass alone, which PET-MAD quenched and r²SCAN relaxed. They are from PBE0 with 1/ε∞ of exact exchange, in one snapshot of PET-MAD's zero-point and 300 K vibrations. The sheet is cut from the 2H crystal, as r²SCAN+rVV10 relaxes that. Its edges are the free sheet's in HSE06, each moved as spin–orbit coupling moves r²SCAN's. The code is our DFT code, but for the crystal, the spin–orbit shifts and the glass's ε∞, which are VASP's.", "check_against_measurements": {"summary": "This method failed its check, against 20 barriers for holes by photoemission on MoS₂ and WS₂ of one or more layers. A change of insulator was 1.31 eV off (root mean square), where 0.5 was allowed and predicting no change gives 1.28. The values were 1.0 eV off, and the worst, one each of TiO₂ and ZnO, 2.5 eV. Three changes of channel on silica were 0.95 eV off, against 0.57. Six conduction edges by internal photoemission were from 0.4 eV too low to 1.4 eV too high. These figures are from before hydrogen was tethered to the anions in the melt. The channel's gap, which the barrier for electrons subtracts, is unchecked, as are the density, the permittivity and the bonds.", "properties": {}}, "known_limit": "Where our DFT code holds a lanthanide's 4f shell in the core, it uses pslibrary's PAW files with an added f projector. That projector was set by agreement with VASP, so a repeat in VASP isn't wholly independent.", "caveats": ["The barriers rest on the dipoles of the film's faces, which the potential and the assumed amount of hydrogen set, and the standard errors leave that out. The potential feels no long-range field, and nothing keeps a film unpolarised. So a stack's barriers are for the film's middle, between faces whose own can differ by 2 eV. An insulator that is grown on a sheet may meet it quite differently, and its screening of the sheet's gap isn't included.", "A stack has a gap if r²SCAN gives it over 0.3 eV at its one k-point. The others are averaged in, and the mean is unsound if they are the majority.", "The learned potential treated Pr as La. DFT has Pr with its 4f shell in the core, so the edges leave out any 4f levels.", "By our own rule, a cell is partly crystallised if its cations' strongest Bragg peak is over half a perfect crystal's. Glassy ones have 0.15 to 0.4 of it, and some lie between.", "The hybrid's gaps of these glasses can miss those of real films by about 2 eV either way. Silica's is 9.9 eV against a measured 8.9 (Afanas'ev and Stesmans, 2000).", "The quick quench leaves defects in some films, such as molecules of water, or silicon with under four anions."], "caution": "Some of these results are doubtful; see the notes after them.", "this_stack": {"electron_barrier_ev": 3.417, "hole_barrier_ev": -0.059, "r2scan_gap_at_one_k_point_ev": 0.843}, "mean_of_all_stacks": {"electron_barrier_ev": 3.419, "hole_barrier_ev": -0.062, "percent_with_a_gap": 100.0}, "partly_crystallised": false, "strongest_bragg_peak_of_the_cations": 0.36, "closest_pair_across_without_hydrogen": {"atoms": "S–O", "angstrom": 2.95}, "hydrogens_on_no_anion": 0, "oxygens_with_two_or_more_hydrogens": 0, "quench_ps": 14.4, "structure_from_learned_potential": {"lattice_angstrom": [[11.0, 0.0, 0.0], [-5.5, 9.526, 0.0], [0.0, 0.0, 23.584]], "sites_fractional": [["Mo", 0.1835, 0.6765, 0.0616], ["S", 0.8493, 0.3424, 0.9954], ["S", 0.8491, 0.3429, 0.1271], ["Mo", 0.3516, 0.0099, 0.0603], ["S", 0.0168, 0.675, 0.9951], ["S", 0.0158, 0.6767, 0.1267], ["Mo", 0.1841, 0.1764, 0.0601], ["S", 0.8496, 0.8412, 0.9957], ["S", 0.8536, 0.846, 0.1254], ["Mo", 0.3498, 0.509, 0.0613], ["S", 0.0172, 0.1776, 0.9946], ["S", 0.0175, 0.1757, 0.1262], ["Mo", 0.5175, 0.8439, 0.061], ["S", 0.1834, 0.51, 0.9956], ["S", 0.1827, 0.5096, 0.1276], ["Mo", 0.5147, 0.3414, 0.0615], ["S", 0.1845, 0.0095, 0.9941], ["S", 0.1848, 0.0089, 0.1246], ["Mo", 0.683, 0.6755, 0.0616], ["S", 0.3507, 0.3438, 0.9949], ["S", 0.3484, 0.3419, 0.1273], ["Mo", 0.8502, 0.0108, 0.0603], ["S", 0.5171, 0.6767, 0.9955], ["S", 0.5176, 0.6773, 0.1266], ["Mo", 0.6829, 0.176, 0.0612], ["S", 0.3501, 0.842, 0.9946], ["S", 0.351, 0.8439, 0.1271], ["Mo", 0.8491, 0.5088, 0.0612], ["S", 0.5177, 0.1774, 0.9952], ["S", 0.5162, 0.1759, 0.1272], ["Mo", 0.0182, 0.8425, 0.06], ["S", 0.6808, 0.5086, 0.9967], ["S", 0.6821, 0.5076, 0.1273], ["Mo", 0.0163, 0.3428, 0.0611], ["S", 0.6832, 0.0102, 0.9946], ["S", 0.6844, 0.0102, 0.1271], ["O", 0.552, 0.5547, 0.8667], ["O", 0.6146, 0.877, 0.3167], ["O", 0.4868, 0.2338, 0.4827], ["O", 0.5023, 0.0206, 0.4266], ["O", 0.6293, 0.3808, 0.3789], ["Pr", 0.9949, 0.5903, 0.521], ["O", 0.801, 0.705, 0.6686], ["O", 0.401, 0.8524, 0.6024], ["Y", 0.0824, 0.3295, 0.7817], ["O", 0.9052, 0.731, 0.4769], ["Y", 0.9063, 0.3601, 0.6476], ["Pr", 0.3575, 0.3193, 0.6429], ["O", 0.8635, 0.1579, 0.606], ["O", 0.7238, 0.7891, 0.787], ["O", 0.3618, 0.1123, 0.5859], ["Y", 0.3855, 0.8315, 0.2759], ["Y", 0.2443, 0.5964, 0.6634], ["Pr", 0.9856, 0.7689, 0.2688], ["O", 0.0834, 0.5014, 0.5909], ["O", 0.9093, 0.934, 0.5689], ["O", 0.2119, 0.7645, 0.7093], ["O", 0.6633, 0.3939, 0.779], ["Y", 0.268, 0.9311, 0.6423], ["O", 0.6494, 0.8063, 0.4982], ["O", 0.8865, 0.978, 0.8737], ["O", 0.0307, 0.5428, 0.4079], ["Y", 0.8393, 0.5727, 0.3959], ["O", 0.9391, 0.263, 0.2508], ["Pr", 0.5996, 0.3202, 0.2873], ["O", 0.6531, 0.2263, 0.6618], ["O", 0.1211, 0.5342, 0.8138], ["Pr", 0.4349, 0.3741, 0.4292], ["O", 0.1031, 0.8201, 0.5842], ["Pr", 0.319, 0.7595, 0.7988], ["O", 0.1031, 0.381, 0.6929], ["O", 0.7673, 0.4469, 0.4851], ["Pr", 0.9753, 0.9219, 0.4098], ["O", 0.4573, 0.0679, 0.2961], ["O", 0.0374, 0.115, 0.48], ["O", 0.7203, 0.9859, 0.7056], ["O", 0.5207, 0.5019, 0.7091], ["Y", 0.5844, 0.6521, 0.3093], ["Y", 0.2149, 0.2499, 0.3028], ["O", 0.1242, 0.0533, 0.2503], ["Y", 0.6228, 0.3031, 0.5568], ["Y", 0.3972, 0.9788, 0.5089], ["O", 0.253, 0.2945, 0.8099], ["Pr", 0.9478, 0.0369, 0.6618], ["O", 0.9062, 0.5095, 0.7119], ["O", 0.7779, 0.0407, 0.4196], ["Y", 0.0236, 0.2665, 0.4153], ["Y", 0.6299, 0.0173, 0.6273], ["Y", 0.4744, 0.4137, 0.7913], ["O", 0.4004, 0.6722, 0.7313], ["O", 0.8421, 0.2502, 0.794], ["O", 0.3445, 0.7945, 0.3621], ["Y", 0.0179, 0.4706, 0.3031], ["Y", 0.1287, 0.0188, 0.5387], ["O", 0.1474, 0.191, 0.598], ["Y", 0.7753, 0.0103, 0.7985], ["O", 0.4768, 0.6183, 0.3941], ["O", 0.8256, 0.5215, 0.8879], ["O", 0.169, 0.4122, 0.3445], ["Y", 0.2577, 0.5969, 0.4091], ["O", 0.5669, 0.4446, 0.5976], ["O", 0.7981, 0.7314, 0.3559], ["Pr", 0.581, 0.1592, 0.7625], ["Y", 0.6974, 0.4718, 0.679], ["Y", 0.5608, 0.8537, 0.4129], ["O", 0.0047, 0.1103, 0.3473], ["Y", 0.4553, 0.7097, 0.5507], ["Y", 0.1873, 0.0826, 0.7788], ["O", 0.4544, 0.4053, 0.291], ["O", 0.9967, 0.1011, 0.7594], ["O", 0.7415, 0.6929, 0.2401], ["O", 0.8532, 0.5242, 0.3014], ["O", 0.3332, 0.51, 0.5978], ["O", 0.301, 0.989, 0.8254], ["O", 0.214, 0.9633, 0.4648], ["Y", 0.9946, 0.7395, 0.7129], ["O", 0.2303, 0.4163, 0.467], ["Y", 0.3165, 0.9948, 0.3758], ["O", 0.6275, 0.8067, 0.6142], ["Pr", 0.764, 0.7045, 0.5601], ["O", 0.1505, 0.6863, 0.2632], ["O", 0.9612, 0.7165, 0.8013], ["Y", 0.1212, 0.3445, 0.5473], ["O", 0.292, 0.1896, 0.3746], ["Pr", 0.7027, 0.2343, 0.4352], ["Y", 0.8111, 0.0809, 0.315], ["Pr", 0.8038, 0.7273, 0.8629], ["O", 0.1178, 0.9706, 0.6961], ["O", 0.8469, 0.2721, 0.3546], ["O", 0.6295, 0.0922, 0.5374], ["O", 0.425, 0.6602, 0.2493], ["O", 0.0955, 0.8585, 0.3507], ["O", 0.8246, 0.4771, 0.5978], ["Y", 0.8981, 0.4807, 0.8077], ["Y", 0.6174, 0.737, 0.7049], ["O", 0.3898, 0.2024, 0.7336], ["O", 0.9251, 0.2887, 0.4939], ["Y", 0.8182, 0.0451, 0.5158], ["O", 0.3556, 0.7561, 0.4819], ["O", 0.5505, 0.9611, 0.8052], ["H", 0.7096, 0.6944, 0.2024], ["H", 0.1609, 0.0634, 0.2125], ["H", 0.358, 0.5798, 0.2284], ["H", 0.9541, 0.2549, 0.2112], ["H", 0.9251, 0.0355, 0.9069], ["H", 0.5014, 0.5209, 0.9017], ["H", 0.3129, 0.9943, 0.8658], ["H", 0.7617, 0.449, 0.9129]]}, "structure_after_r2scan": {"lattice_angstrom": [[11.0, 0.0, 0.0], [-5.5, 9.526, 0.0], [0.0, 0.0, 23.584]], "sites_fractional": [["Mo", 0.205, 0.6539, 0.0636], ["S", 0.8715, 0.3211, 0.9961], ["S", 0.8716, 0.3211, 0.1287], ["Mo", 0.3727, 0.9871, 0.0624], ["S", 0.0393, 0.6521, 0.996], ["S", 0.0379, 0.6544, 0.1292], ["Mo", 0.2053, 0.1536, 0.0622], ["S", 0.8719, 0.8189, 0.9956], ["S", 0.8753, 0.8224, 0.1273], ["Mo", 0.3715, 0.4866, 0.0631], ["S", 0.0393, 0.1551, 0.9959], ["S", 0.0383, 0.153, 0.1281], ["Mo", 0.5389, 0.8208, 0.0632], ["S", 0.2057, 0.4881, 0.9968], ["S", 0.2044, 0.4863, 0.1296], ["Mo", 0.5375, 0.3198, 0.0636], ["S", 0.207, 0.9877, 0.9955], ["S", 0.206, 0.9862, 0.1277], ["Mo", 0.7054, 0.6534, 0.0626], ["S", 0.3724, 0.3209, 0.9966], ["S", 0.3699, 0.319, 0.1297], ["Mo", 0.8721, 0.9874, 0.0617], ["S", 0.5381, 0.6541, 0.9968], ["S", 0.5389, 0.6535, 0.1284], ["Mo", 0.7054, 0.154, 0.0628], ["S", 0.3717, 0.8194, 0.9967], ["S", 0.3723, 0.8215, 0.1297], ["Mo", 0.8719, 0.4876, 0.0627], ["S", 0.5392, 0.1548, 0.9966], ["S", 0.5387, 0.1532, 0.1295], ["Mo", 0.0399, 0.8198, 0.0614], ["S", 0.703, 0.485, 0.9979], ["S", 0.7051, 0.4873, 0.1298], ["Mo", 0.0384, 0.3208, 0.0624], ["S", 0.7038, 0.9873, 0.9965], ["S", 0.7069, 0.9876, 0.1292], ["O", 0.5689, 0.5359, 0.8703], ["O", 0.6058, 0.8776, 0.3173], ["O", 0.4808, 0.2438, 0.4809], ["O", 0.4937, 0.0241, 0.4262], ["O", 0.6231, 0.3876, 0.3801], ["Pr", 0.9961, 0.6161, 0.5222], ["O", 0.783, 0.714, 0.668], ["O", 0.4007, 0.8825, 0.5973], ["Y", 0.072, 0.3301, 0.7829], ["O", 0.8955, 0.746, 0.481], ["Y", 0.8953, 0.374, 0.6416], ["Pr", 0.3505, 0.3273, 0.6414], ["O", 0.8563, 0.1727, 0.603], ["O", 0.6949, 0.795, 0.7876], ["O", 0.3513, 0.1293, 0.5853], ["Y", 0.3802, 0.8325, 0.2769], ["Y", 0.2208, 0.5896, 0.669], ["Pr", 0.9735, 0.7655, 0.2721], ["O", 0.0778, 0.5147, 0.5898], ["O", 0.8988, 0.9469, 0.5747], ["O", 0.2082, 0.7805, 0.7064], ["O", 0.6678, 0.4097, 0.7753], ["Y", 0.2753, 0.9562, 0.6443], ["O", 0.6333, 0.8156, 0.5009], ["O", 0.8529, 0.9691, 0.88], ["O", 0.0242, 0.5476, 0.4037], ["Y", 0.8318, 0.5771, 0.3972], ["O", 0.9726, 0.2641, 0.2546], ["Pr", 0.5899, 0.3222, 0.29], ["O", 0.6506, 0.2463, 0.6557], ["O", 0.1181, 0.5427, 0.8087], ["Pr", 0.4165, 0.3735, 0.4237], ["O", 0.0942, 0.8283, 0.5921], ["Pr", 0.3024, 0.7776, 0.7947], ["O", 0.0776, 0.3654, 0.692], ["O", 0.7702, 0.4576, 0.4826], ["Pr", 0.9777, 0.9282, 0.4108], ["O", 0.4481, 0.0666, 0.2939], ["O", 0.0276, 0.1146, 0.4803], ["O", 0.7052, 0.0104, 0.7076], ["O", 0.5076, 0.5041, 0.7102], ["Y", 0.5797, 0.6563, 0.3105], ["Y", 0.1954, 0.2485, 0.2999], ["O", 0.1192, 0.0443, 0.2471], ["Y", 0.6199, 0.3246, 0.5528], ["Y", 0.3931, 0.9962, 0.5089], ["O", 0.2454, 0.2945, 0.8072], ["Pr", 0.9465, 0.0694, 0.6643], ["O", 0.9081, 0.5246, 0.7064], ["O", 0.771, 0.0453, 0.4185], ["Y", 0.019, 0.2663, 0.4158], ["Y", 0.6261, 0.0318, 0.6236], ["Y", 0.4686, 0.4078, 0.7905], ["O", 0.3865, 0.6786, 0.7306], ["O", 0.8382, 0.2635, 0.7944], ["O", 0.3384, 0.7955, 0.3625], ["Y", 0.0107, 0.4721, 0.3063], ["Y", 0.1145, 0.0229, 0.5426], ["O", 0.1378, 0.2036, 0.5975], ["Y", 0.7569, 0.015, 0.801], ["O", 0.4703, 0.621, 0.3943], ["O", 0.8393, 0.5468, 0.8856], ["O", 0.1638, 0.4132, 0.3468], ["Y", 0.2503, 0.5997, 0.4106], ["O", 0.558, 0.4596, 0.5961], ["O", 0.7956, 0.7367, 0.3546], ["Pr", 0.5996, 0.177, 0.7544], ["Y", 0.689, 0.4848, 0.6775], ["Y", 0.552, 0.8571, 0.4144], ["O", 0.9957, 0.1086, 0.3475], ["Y", 0.4374, 0.7193, 0.5538], ["Y", 0.1748, 0.0787, 0.7784], ["O", 0.4412, 0.4089, 0.2907], ["O", 0.98, 0.0975, 0.7662], ["O", 0.7365, 0.7011, 0.2389], ["O", 0.8409, 0.5208, 0.2992], ["O", 0.3212, 0.5193, 0.6033], ["O", 0.2488, 0.962, 0.8335], ["O", 0.202, 0.9683, 0.4665], ["Y", 0.9896, 0.755, 0.6975], ["O", 0.2269, 0.4178, 0.4673], ["Y", 0.3088, 0.9955, 0.3757], ["O", 0.6122, 0.8189, 0.6158], ["Pr", 0.7484, 0.7161, 0.5621], ["O", 0.143, 0.6872, 0.2616], ["O", 0.9583, 0.7367, 0.7889], ["Y", 0.1139, 0.3549, 0.547], ["O", 0.2759, 0.1841, 0.3707], ["Pr", 0.6981, 0.2395, 0.4353], ["Y", 0.8016, 0.0798, 0.3177], ["Pr", 0.8058, 0.74, 0.8534], ["O", 0.1131, 0.992, 0.6923], ["O", 0.8357, 0.2744, 0.3518], ["O", 0.6282, 0.1139, 0.5346], ["O", 0.4282, 0.6686, 0.2448], ["O", 0.0903, 0.8519, 0.353], ["O", 0.8215, 0.5071, 0.5952], ["Y", 0.9008, 0.5009, 0.801], ["Y", 0.5993, 0.7422, 0.704], ["O", 0.3896, 0.1966, 0.7363], ["O", 0.9208, 0.2936, 0.4915], ["Y", 0.8121, 0.0521, 0.5156], ["O", 0.3368, 0.7579, 0.4831], ["O", 0.5338, 0.9788, 0.8081], ["H", 0.6888, 0.693, 0.2039], ["H", 0.1964, 0.0516, 0.225], ["H", 0.3559, 0.5796, 0.2307], ["H", 0.9711, 0.2563, 0.214], ["H", 0.9138, 0.0353, 0.9078], ["H", 0.5065, 0.5541, 0.8927], ["H", 0.3298, 0.0141, 0.8575], ["H", 0.7467, 0.4767, 0.8977]]}, "definitions": "The barrier for holes is the channel's valence edge less the insulator's, and that for electrons is the insulator's conduction edge less the channel's. By our own rule, the glass's valence edge passes over one filled level for every 20 anions, which in oxides usually puts it 0.2 to 0.7 eV under the highest, and with nitrogen can put it further. Its conduction edge passes over up to as many empty levels that are spread over fewer than ten atoms.", "notes_on_the_results": {"caveats": ["Half or more of this design's stacks partly crystallised, so its mean barriers aren't those of a wholly amorphous insulator."]}, "run_times": ["r²SCAN and HSE06 on the channel in our DFT code, 2 runs (3 to 12 atoms): 8 to 30 s each on 16 vCPUs (AMD EPYC, Intel Xeon).", "melt, quench and vibrations of the glass with PET-MAD, 6 runs (100 atoms): 1,886 to 2,289 s each on 4 vCPUs (AMD EPYC).", "r²SCAN relaxation of the glass in our DFT code, 6 runs (100 atoms): 121 to 597 s each on 16 vCPUs (AMD EPYC, Intel Xeon).", "levels of the glass in our DFT code, once with HSE06 and twice with dielectric-dependent PBE0, 6 runs (100 atoms): 239 to 420 s each on 16 vCPUs (AMD EPYC, Intel Xeon).", "melt and quench of the film with PET-MAD, 16 runs (112 atoms): 1,310 to 2,266 s each on 4 vCPUs (AMD EPYC).", "relaxation of the sheet on the film with PET-MAD and D3, 16 runs (148 atoms): 244 to 1,147 s each on 4 vCPUs (AMD EPYC, Intel Xeon).", "r²SCAN+rVV10 relaxation of the stack in our DFT code, 16 runs (148 atoms): 97 to 391 s each on 16 vCPUs (AMD EPYC, Intel Xeon)."]}